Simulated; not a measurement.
{"formula": "NaBiZnCl6", "space_group": "P-31c", "property": "relaxed structure and formation energy", "method": {"name": "r²SCAN+rVV10", "program": "dft"}, "notes": ["A learned potential took the relaxation's first steps, and DFT finished it. No distortion of lower symmetry was looked for, except any that an order of spins or orbitals brings, so the crystal may be unstable against one.", "The values with spin–orbit coupling rest on a further run, with no atom moved. All the others leave it out. In our tests on four compounds of Pb, formation energies lay 0.12 eV per atom below measured enthalpies on average without the coupling, and 0.03 below with it.", "The hull is built from a list of measured and predicted phases of these elements, in the same method. Most of those were relaxed by a learned potential and then loosely by DFT, which in a few left the potential's cell as it was.", "Without spin–orbit coupling, which lowers free atoms of Tl, Pb, Bi and Po, the cohesive energy is too high.", "The formation energy is relative to bcc Na, rhombohedral Bi, hcp Zn and Cl₂ molecules.", "Our list of phases has no other structure of this formula, so none was compared.", "Without spin–orbit coupling, the gap in r²SCAN+rVV10 of a compound of Pb, Bi or Po can be far wider than the real one, as it is in PbTe and Bi₂Te₃.", "With spin–orbit coupling a gap in r²SCAN+rVV10 is usually too narrow, so it needn't be nearer the real one than the gap without."], "structure": {"cell": {"a": 6.62, "c": 11.958}, "sites": [["Na", "2b", 0, 0, 0], ["Bi", "2c", "1/3", "2/3", 0.25], ["Zn", "2d", "2/3", "1/3", 0.25], ["Cl", "12i", 0.0296, 0.3665, 0.6293]], "relaxed_in": "r²SCAN+rVV10", "before_relaxation": {"source": "a calculated one from the Alexandria database", "space_group": "P-31c", "cell": {"a": 6.733, "c": 12.537}, "sites": [["Na", "2b", 0, 0, 0], ["Bi", "2c", "1/3", "2/3", 0.25], ["Zn", "2d", "2/3", "1/3", 0.25], ["Cl", "12i", 0.0272, 0.3696, 0.6334]]}}, "values": {"formation_energy_eV_per_atom": -1.485, "energy_above_hull_meV_per_atom": 18, "cohesive_energy_eV_per_atom": 2.96, "band_gap_eV": 4.17, "gap_is_direct": false, "least_direct_gap_eV": 4.34, "density_g_per_cm3": 3.73, "volume_Å3_per_atom": 25.22, "magnetic_order": "none", "formation_energy_with_spin_orbit_eV_per_atom": -1.435, "band_gap_with_spin_orbit_eV": 3.29, "least_direct_gap_with_spin_orbit_eV": 3.38, "dimensions_of_bonding": 3, "is_polar": false, "nearest_neighbours_Å": {"Zn–Cl": 2.47, "Bi–Cl": 2.72, "Na–Cl": 2.8}, "neighbours": {"Na": "6 Cl at 2.80 Å [NaCl₆ octahedron]", "Bi": "6 Cl at 2.72 Å [BiCl₆ octahedron, angles 80 to 94°]", "Zn": "6 Cl at 2.47 Å [ZnCl₆ octahedron]", "Cl": "1 Zn at 2.47 Å, 1 Bi at 2.72 Å and 1 Na at 2.80 Å"}, "shortest_distances_of_other_pairs_Å": {"Bi–Zn": 3.82}, "lowest_mixture_of_other_formulas": [{"formula": "BiCl3", "space_group": "Cmc2_1", "share_of_atoms": 0.444, "formation_energy_eV_per_atom": -1.23, "structure_is_from": "our own calculations"}, {"formula": "Na2ZnCl4", "space_group": "Pnma", "share_of_atoms": 0.389, "formation_energy_eV_per_atom": -1.849, "structure_is_from": "the Materials Project"}, {"formula": "ZnCl2", "space_group": "P4_2/nmc", "share_of_atoms": 0.167, "formation_energy_eV_per_atom": -1.424, "structure_is_from": "the Materials Project"}], "energy_above_that_mixture_meV_per_atom": 18}, "notes_on_the_results": {"notes": ["Through its 6 Cl, Na shares corners with 6 Bi and 6 Zn. Through its 6 Cl, Bi shares edges with 3 Zn, and corners with 6 Na. Through its 6 Cl, Zn shares edges with 3 Bi, and corners with 6 Na.", "No moments survive from a start with parallel spins.", "The band gap is indirect, from a point near k = (0.29, 0.02, 0.06) to Γ. The least direct gap lies at a point near k = (0, 0, 0.17). Here k is in the reciprocal axes of the conventional cell."], "on_the_method": {"known_error": "On compounds with a large volume per atom in our tests, it missed measured formation enthalpies by 0.06 eV per atom and volumes by 1.7% on average. Its competing phases and elements may have used any of our builds. Put on one zero, their energies agreed within 0.13 meV per atom in nine of ten, but about one magnetic run in fifty ended in another state."}}, "run_times": {"relaxation_and_ground_state": ["The learned potential PET-MAD, first guess at the structure, which DFT may not use (18 atoms): 11 s on 4 vCPUs (Intel Xeon).", "r²SCAN+rVV10 single point, 2 runs (18 atoms): 5 s (18 k-points) and 9 s (32 k-points, spin-polarised) on 4 vCPUs (AMD EPYC).", "r²SCAN+rVV10 single point (18 atoms, 144 k-points): 5 s on 16 vCPUs (AMD EPYC).", "r²SCAN+rVV10 relaxation (18 atoms, 32 k-points, 5 steps): 6 s on 16 vCPUs (AMD EPYC).", "r²SCAN+rVV10 single point with band energies, 2 runs (18 atoms, 32 k-points): 5 s (bands at 18 k-points) and 8 s (bands at 31 k-points) on 16 vCPUs.", "r²SCAN+rVV10+SOC single point with band energies, 2 runs (18 atoms, 18 k-points): 7 s (bands at 10 k-points) and 7 s (with a search for the band edges over many further k-points) on 16 vCPUs (AMD EPYC).", "Together these used 12 vCPU-minutes."]}}